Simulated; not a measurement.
{"formula": "MgZnSe2", "space_group": "Pna2_1", "property": "point defect", "of": {"defect": "Al on Zn's site"}, "method": {"name": "HSE06 supercell at one k-point, with the atoms held where r²SCAN+rVV10 left them after a search in PBEsol, and corrected for its size", "program": "VASP 6.6.1, with our DFT code for the band gap and the permittivities, and pydefect 0.10.1 for the correction"}, "notes": ["Charges from +1 to −3 were calculated, in a supercell of 48 atoms whose images lie 9.7 Å apart. There, at one mean-value k-point, away from Γ, VASP relaxed 20 defect structures with PBEsol, and then, with r²SCAN+rVV10, the best at each charge that the defect held. A relaxation stops, often at its first step in the second functional, once it is predicted to gain under 4 meV more in the first or 8 meV in the second, and that gain is counted. One that runs out of steps may have up to 50 meV left. The size correction (after Kumagai and Oba) uses a static permittivity of 7.7 to 8.1 by axis.", "Only the nearest neighbours are listed, so longer bonds may be left out.", "The remaining notes are on the crystal's structure and ground state.", "The gap in r²SCAN+rVV10 is typically 20 to 30% too narrow, by our tests."], "caution": "Some of these results are doubtful; see the notes after them.", "structure": {"cell": {"a": 7.081, "b": 8.201, "c": 6.677}, "sites": [["Mg", "4a", 0.0867, 0.1235, 0], ["Zn", "4a", 0.0802, 0.6258, 0.0021], ["Se", "4a", 0.0743, 0.6182, 0.3691], ["Se", "4a", 0.0912, 0.1324, 0.3847]], "relaxed_in": "r²SCAN+rVV10", "starting_structure": "a calculated one from the Alexandria database"}, "values": {"host_band_gap_eV": 3.12, "stable_charges": [1, 0], "transition_levels": [{"charges": "+1/0", "above_valence_band_eV": 3.08, "below_conduction_band_eV": 0.04, "kind": "shallow donor"}]}, "ground_state": {"method": "r²SCAN+rVV10", "program": "our DFT code", "energy_above_hull_meV_per_atom": 24, "magnetic_order": "none"}, "notes_on_the_results": {"notes": ["VASP then ran HSE06 on four of the defect's structures and on the perfect cell, with the atoms held. Those are the states that were stable in r²SCAN or might become so, and the hybrid hasn't tested any other charge. The valence-band top is the perfect cell's highest level, moved by r²SCAN's step from its k-point to the true top, and the gap of 3.1 eV is HSE06's by our DFT code.", "As the Fermi level rises through the gap, the defect's charge goes from +1 to 0. (+1/0) is shallow: no deeper state of its electron was found, and a hydrogen-like model with a calculated band mass of 0.18 free-electron masses binds it by roughly 0.041 eV. No negative state was found to be stable in the gap (though the crossing (+1/−1) lies only 0.19 eV inside the conduction band).", "Counting from the valence-band top, the study from r²SCAN+rVV10's energies, in the same gap, has (+1/0) shallow, about 0.041 eV from the conduction-band bottom by a hydrogen-like model.", "At a charge of +1, it has 4 Se at 2.40 Å, where Zn had 4 Se at 2.45 Å.", "A shallow level's depth isn't the hybrid's own, since the model takes its mass and permittivity from the study in r²SCAN. HSE06 often makes so wide a gap too narrow, by a few tenths of an eV or, in the widest, by over 2 eV, so levels may lie further from one edge or both than is given, and one just inside the true gap may be missed."], "on_the_method": {"known_error": "Twenty donors' levels were 0.13 eV from measured ones on average, but the eight deeper than 0.1 eV were 0.3 off and the worst 1.2."}}, "run_times": {"this_property": ["Our DFT code, r²SCAN single point, 2 runs (16 atoms): 19 s (36 k-points) and 34 s (96 k-points) on 4 vCPUs (AMD EPYC).", "Our DFT code, r²SCAN single point with band energies (16 atoms, 36 k-points, bands at 72 k-points): 19 s on 16 vCPUs (AMD EPYC).", "Our DFT code, r²SCAN single point with band energies (16 atoms, 36 k-points, bands at 5 k-points): 22 s on 4 vCPUs (AMD EPYC).", "Our DFT code, HSE06 single point (16 atoms, 36 k-points): 2.2 min on 16 vCPUs (AMD EPYC).", "Our DFT code, r²SCAN single point with band energies (16 atoms, 54 k-points, bands at 4 k-points): 27 s on 4 vCPUs (AMD EPYC).", "Our DFT code, r²SCAN DFPT Γ-point phonons, permittivity and Born charges with their ground state (16 atoms, 48 k-points, further k-points of its own for the field's response): 2.1 min on 16 vCPUs (AMD EPYC).", "pydefect, finite-size charge corrections, 30 runs: 2 to 5 s each on 4 vCPUs, summing to 92 s.", "Its runs, timed or not, include those on the perfect crystal, and the semilocal search for the defect's structures."]}}